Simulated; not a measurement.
{"title": "The residual resistivity of TiSi (FeB type) with O between the sites, 3.1 for each 100 of all its sites", "composition, at.%": {"Ti": 48.5, "Si": 48.5, "O": 3.0}, "the perfect crystal": "TiSi (FeB type), Pnma (62)", "series": ["The residual resistivity of TiSi (FeB type) with O between the sites", "The residual resistivity of TiSi (FeB type) with defects, about 3 for each 100 of all the crystal's sites", "The residual resistivity of conductors with O between the sites, about 3 for each 100 of all the crystal's sites"], "method": "The Kubo–Greenwood formula, summed by our own script on the levels and velocities of plane-wave PAW DFT in VASP 6.6.1, in r²SCAN, PBEsol and LDA, all on structures that PBEsol relaxed at 520 eV on 2×2×2 k-points. Each method has one self-consistent run on each cell, on 8 other inequivalent k-points, at 400 eV, with a Gaussian smearing of 0.1 eV and the PBE PAW datasets O, Si and Ti_pv. The runs have no spin, and no moments were tried. A periodic cell conducts perfectly by itself, so each one's conductivity, as a mean over directions, was summed with an added scattering rate η of 0.1 to 0.5 eV (a Lorentzian's half width), and fitted to 1/(ρ + aη) + cη. The result is the cells' mean ρ, and the extrapolation is our own. The atoms are at rest, so it leaves out phonons, as well as grain boundaries, surfaces, spin–orbit coupling and localisation beyond the cell.", "structures found by": "Three supercells of different shapes each had 96 Ti and 96 Si sites. In each, 6 O atoms were put at random, but at least 2.45 Å apart, on images of one place. That place is the lowest that the learned potential PET-MAD found for a lone one, by relaxing it from 8 holes and points between neighbours. Each cell was shaken and relaxed on PET-MAD, and PBEsol then relaxed its atoms and its cell. The disorder is frozen in, and wasn't annealed. We didn't calculate whether the crystal would hold so much, or would hold it in this form, so a real film may instead have other defects, clusters or a second phase.", "our tests": "We compared about 680 of our results with about 3 defects for each 100 sites, in PBEsol, with the dilute limit by another method and program, which they needn't match exactly. In hosts with ample carriers, about 530 defects with no spin gave a median of 0.99 times that limit, with four fifths between 0.78 and 1.22 times, and all between 0.3 and 2.5. Another 70 weak scatterers, whose limit is under 5 µΩ·cm, gave 0.8 to 2.3 times, and 34 that were run with spin 0.2 to 1.9. In semimetals and other hosts with few carriers, 46 gave 0.1 to 3.3 times. That leaves out the cases that we call unresolved and ten whose guests lay in another place, and no larger amount was compared. The functionals share these errors, so their spread is no bound on them.", "lab check": "This method narrowly passed its lab check on crystals. r²SCAN (or PBEsol, for three with moments) was off by a factor of 1.32 on average, where our limit for passing is 1.35, against the measured residual resistivities of 21 crystals with 2 to 26% of vacancies or solutes. It gave 0.6 to 1.3 times the measured value, but 3.5 times for one nitride whose perfect crystal is unstable. It put in the right order all ten pairs that differ only in amount, and whose measured values differ by over 20%. None had interstitials or exchanged atoms, and none was of NiAl, TiN, Ru, Mo, Rh or Ir.", "doubts": ["The perfect crystal should give zero, but gives 36 µΩ·cm in r²SCAN, 36 µΩ·cm in PBEsol and 36 µΩ·cm in LDA, as the fit can take low transitions between a crystal's own bands for scattering. This value may be too high by about as much.", "Some of these results are doubtful; see the notes after them."], "the methods' range, as % of their mean": 2, "each element's rough share of the states at the Fermi level within the atoms' spheres, in r²SCAN, %": {"Ti": 94, "Si": 5, "O": 1}, "the first cell": {"vectors, Å": [[-12.978, -0.001, 0.001], [-0.001, -14.67, 0.021], [-0.001, -0.021, 14.944]], "atoms, Å": [["O", -10.27, -14.57, 11.75], ["O", -0.57, -9.39, 5.75], ["O", -3.83, -2.07, 1.68], ["O", -9.18, -1.68, 8.37], ["O", -9.22, -1.65, 13.14], ["O", -2.69, -9.0, 8.31], ["Si", -3.04, -10.12, 4.22], ["Si", -3.53, -8.25, 0.75], ["Si", -0.28, -8.26, 1.76], ["Si", -6.2, -10.08, 3.23], ["Si", -3.02, -10.25, 9.41], ["Si", -3.55, -8.21, 5.65], ["Si", -0.19, -8.1, 6.83], ["Si", -6.17, -10.09, 8.2], ["Si", -2.98, -10.08, 14.23], ["Si", -3.55, -8.24, 10.78], ["Si", -0.31, -8.28, 11.74], ["Si", -6.19, -10.08, 13.21], ["Si", -2.98, -6.38, 4.24], ["Si", -3.53, -4.63, 0.73], ["Si", -0.23, -4.63, 1.78], ["Si", -6.22, -6.43, 3.23], ["Si", -2.94, -6.38, 9.25], ["Si", -3.55, -4.59, 5.73], ["Si", -0.27, -4.56, 6.75], ["Si", -6.23, -6.41, 8.18], ["Si", -2.96, -6.44, 14.23], ["Si", -3.54, -4.6, 10.7], ["Si", -0.29, -4.63, 11.75], ["Si", -6.2, -6.46, 13.2], ["Si", -2.94, -2.77, 4.32], ["Si", -3.48, -0.78, 0.6], ["Si", -0.28, -0.92, 1.77], ["Si", -6.3, -2.78, 3.23], ["Si", -2.97, -2.76, 9.24], ["Si", -3.54, -0.92, 5.73], ["Si", -0.31, -0.92, 6.74], ["Si", -6.2, -2.78, 8.19], ["Si", -2.93, -2.8, 14.14], ["Si", -3.53, -0.95, 10.7], ["Si", -0.3, -0.96, 11.74], ["Si", -6.2, -2.8, 13.16], ["Si", -2.98, -13.78, 4.25], ["Si", -3.53, -11.9, 0.75], ["Si", -0.27, -11.93, 1.75], ["Si", -6.23, -13.74, 3.23], ["Si", -2.96, -13.79, 9.26], ["Si", -3.54, -11.93, 5.71], ["Si", -0.3, -11.97, 6.76], ["Si", -6.2, -13.75, 8.2], ["Si", -2.93, -13.69, 14.17], ["Si", -3.56, -12.02, 10.79], ["Si", -0.31, -11.91, 11.74], ["Si", -6.18, -13.75, 13.19], ["Si", -9.42, -10.09, 4.27], ["Si", -10.02, -8.27, 0.74], ["Si", -6.77, -8.26, 1.78], ["Si", -12.68, -10.11, 3.17], ["Si", -9.45, -10.08, 9.23], ["Si", -10.03, -8.26, 5.72], ["Si", -6.79, -8.26, 6.75], ["Si", -12.67, -10.12, 8.28], ["Si", -9.44, -10.1, 14.22], ["Si", -10.01, -8.28, 10.71], ["Si", -6.75, -8.27, 11.73], ["Si", -12.72, -10.08, 13.19], ["Si", -9.46, -6.44, 4.28], ["Si", -10.04, -4.67, 0.81], ["Si", -6.8, -4.61, 1.77], ["Si", -12.68, -6.45, 3.25], ["Si", -9.45, -6.46, 9.26], ["Si", -10.0, -4.57, 5.73], ["Si", -6.77, -4.6, 6.74], ["Si", -12.69, -6.35, 8.28], ["Si", -9.45, -6.47, 14.24], ["Si", -10.05, -4.73, 10.82], ["Si", -6.73, -4.66, 11.73], ["Si", -12.72, -6.47, 13.21], ["Si", -9.45, -2.76, 4.23], ["Si", -10.04, -0.9, 0.81], ["Si", -6.8, -0.9, 1.76], ["Si", -12.66, -2.76, 3.23], ["Si", -9.47, -3.06, 9.31], ["Si", -10.02, -0.89, 5.65], ["Si", -6.71, -0.91, 6.72], ["Si", -12.65, -2.75, 8.2], ["Si", -9.51, -2.9, 14.31], ["Si", -9.98, -1.02, 10.51], ["Si", -6.72, -0.92, 11.72], ["Si", -12.72, -2.81, 13.19], ["Si", -9.44, -13.74, 4.24], ["Si", -10.02, -11.88, 0.77], ["Si", -6.77, -11.9, 1.78], ["Si", -12.69, -13.76, 3.23], ["Si", -9.4, -13.68, 9.17], ["Si", -9.97, -11.96, 5.72], ["Si", -6.75, -11.91, 6.76], ["Si", -12.74, -13.73, 8.23], ["Si", -9.43, -13.7, 14.32], ["Si", -10.02, -11.88, 10.69], ["Si", -6.7, -11.88, 11.74], ["Si", -12.81, -13.7, 13.23], ["Ti", -2.09, -10.09, 1.86], ["Ti", -4.4, -8.24, 3.14], ["Ti", -1.22, -8.23, 4.28], ["Ti", -5.34, -10.08, 0.67], ["Ti", -2.13, -10.08, 6.78], ["Ti", -4.47, -8.18, 8.08], ["Ti", -1.07, -8.25, 9.29], ["Ti", -5.35, -10.08, 5.64], ["Ti", -2.13, -10.1, 11.81], ["Ti", -4.4, -8.25, 13.14], ["Ti", -1.16, -8.27, 14.32], ["Ti", -5.3, -10.08, 10.61], ["Ti", -2.08, -6.42, 1.85], ["Ti", -4.43, -4.62, 3.16], ["Ti", -1.13, -4.59, 4.34], ["Ti", -5.36, -6.44, 0.66], ["Ti", -2.07, -6.34, 6.81], ["Ti", -4.4, -4.59, 8.12], ["Ti", -1.13, -4.54, 9.34], ["Ti", -5.36, -6.42, 5.62], ["Ti", -2.1, -6.43, 11.82], ["Ti", -4.39, -4.62, 13.11], ["Ti", -1.14, -4.62, 14.34], ["Ti", -5.34, -6.45, 10.59], ["Ti", -2.0, -2.83, 1.88], ["Ti", -4.46, -0.93, 3.18], ["Ti", -1.14, -0.93, 4.33], ["Ti", -5.43, -2.76, 0.65], ["Ti", -2.1, -2.76, 6.84], ["Ti", -4.4, -0.93, 8.13], ["Ti", -1.14, -0.93, 9.32], ["Ti", -5.35, -2.77, 5.61], ["Ti", -2.09, -2.79, 11.78], ["Ti", -4.38, -0.95, 13.12], ["Ti", -1.18, -0.95, 14.31], ["Ti", -5.34, -2.78, 10.6], ["Ti", -2.08, -13.71, 1.84], ["Ti", -4.41, -11.95, 3.14], ["Ti", -1.18, -11.99, 4.3], ["Ti", -5.34, -13.72, 0.66], ["Ti", -2.13, -13.76, 6.84], ["Ti", -4.4, -11.98, 8.15], ["Ti", -1.17, -11.95, 9.34], ["Ti", -5.35, -13.74, 5.63], ["Ti", -2.09, -13.79, 11.8], ["Ti", -4.4, -11.9, 13.15], ["Ti", -1.16, -11.87, 14.32], ["Ti", -5.35, -13.78, 10.62], ["Ti", -8.58, -10.08, 1.86], ["Ti", -10.88, -8.28, 3.15], ["Ti", -7.64, -8.25, 4.34], ["Ti", -11.84, -10.08, 0.64], ["Ti", -8.59, -10.09, 6.83], ["Ti", -10.91, -8.26, 8.13], ["Ti", -7.62, -8.27, 9.32], ["Ti", -11.74, -10.18, 5.6], ["Ti", -8.57, -10.1, 11.82], ["Ti", -10.89, -8.28, 13.12], ["Ti", -7.63, -8.27, 14.32], ["Ti", -11.83, -10.09, 10.64], ["Ti", -8.59, -6.46, 1.88], ["Ti", -10.88, -4.61, 3.18], ["Ti", -7.65, -4.62, 4.34], ["Ti", -11.83, -6.47, 0.66], ["Ti", -8.6, -6.44, 6.83], ["Ti", -10.89, -4.68, 8.13], ["Ti", -7.61, -4.67, 9.34], ["Ti", -11.8, -6.36, 5.66], ["Ti", -8.56, -6.49, 11.84], ["Ti", -10.93, -4.68, 13.18], ["Ti", -7.65, -4.64, 14.3], ["Ti", -11.85, -6.47, 10.65], ["Ti", -8.61, -2.76, 1.81], ["Ti", -10.88, -0.91, 3.16], ["Ti", -7.64, -0.9, 4.34], ["Ti", -11.81, -2.77, 0.66], ["Ti", -8.54, -2.73, 6.79], ["Ti", -10.95, -0.81, 8.05], ["Ti", -7.56, -0.9, 9.32], ["Ti", -11.82, -2.74, 5.64], ["Ti", -8.52, -2.87, 11.73], ["Ti", -11.08, -0.86, 13.24], ["Ti", -7.62, -0.93, 14.26], ["Ti", -11.81, -2.82, 10.6], ["Ti", -8.58, -13.73, 1.86], ["Ti", -10.87, -11.91, 3.16], ["Ti", -7.62, -11.92, 4.35], ["Ti", -11.83, -13.74, 0.65], ["Ti", -8.54, -13.72, 6.79], ["Ti", -10.89, -11.91, 8.1], ["Ti", -7.6, -11.89, 9.35], ["Ti", -11.84, -13.76, 5.64], ["Ti", -8.5, -13.63, 11.82], ["Ti", -10.91, -11.87, 13.13], ["Ti", -7.61, -11.91, 14.31], ["Ti", -11.85, -13.76, 10.67]]}, "notes_on_the_results": {"doubts": ["The perfect crystal has few or slow carriers, which so few k-points sample poorly, so with few or weak defects the value may be off severalfold."]}, "run_times": ["relaxations with the learned potential PET-MAD, and not DFT, 5 runs (57 to 198 atoms): 24 to 51 s each on 4 vCPUs (AMD EPYC, Intel Xeon).", "PBEsol relaxation, in VASP, 4 runs (192 to 198 atoms): 1,338 to 6,054 s each on 32 vCPUs (AMD EPYC, Intel Xeon).", "r²SCAN single point with optical matrix elements, in VASP, 6 runs (192 to 198 atoms): 2,286 to 5,738 s each on 32 vCPUs (AMD EPYC, Intel Xeon).", "PBEsol single point with optical matrix elements, in VASP, 6 runs (192 to 198 atoms): 1,099 to 2,651 s each on 32 vCPUs (AMD EPYC, Intel Xeon).", "LDA single point with optical matrix elements, in VASP, 6 runs (192 to 198 atoms): 1,173 to 2,143 s each on 32 vCPUs (AMD EPYC, Intel Xeon)."]}